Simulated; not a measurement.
{"formula": "Ag2Pd3Te8", "space_group": "C2/m", "property": "band gap", "method": {"name": "HSE06, without phonons or spin–orbit coupling, but for the values that name the coupling", "program": "dft", "known_error": "In our tests HSE06 closed several narrow gaps, of up to 0.3 eV, and an optical one of 0.75 eV. A zero can also be false where the real crystal has a lower symmetry."}, "notes": ["The calculation keeps the crystal's symmetry, so it could miss a gap that needs orbitals or charges to order, or atoms to pair."], "values": {"band_gap_eV": 0.0, "band_gap_with_spin_orbit_eV": 0.0}, "structure": {"cell": {"a": 11.136, "b": 8.065, "c": 7.589, "beta": 97.82}, "sites": [["Ag", "4i", 0.3086, 0, 0.9471], ["Pd", "2a", 0, 0, 0], ["Pd", "4h", 0, 0.2429, 0.5], ["Te", "4i", 0.134, 0, 0.366], ["Te", "4i", 0.37, 0, 0.5994], ["Te", "8j", 0.1178, 0.2311, 0.838]], "relaxed_in": "r²SCAN+rVV10", "starting_structure": "a calculated one from the Alexandria database"}, "ground_state": {"method": "r²SCAN+rVV10", "program": "dft", "energy_above_hull_meV_per_atom": 70, "band_gap_eV": 0.0, "band_gap_with_spin_orbit_eV": 0.0, "magnetic_order": "none"}, "notes_on_the_results": {"notes": ["When HSE06 is made self-consistent with spin–orbit coupling, there is still no gap."]}, "run_times": {"this_property": ["HSE06 single point with band energies (13 atoms, 48 k-points, bands at 12 k-points): 71 s on 16 vCPUs (Intel Xeon).", "HSE06 single point (13 atoms, 48 k-points): 37 s on 16 vCPUs (Intel Xeon).", "r²SCAN+SOC single point with band energies (13 atoms, 84 k-points, with a search for the band edges over many further k-points): 2.3 min on 16 vCPUs (Intel Xeon).", "HSE06+SOC single point with band energies (13 atoms, 48 k-points, bands at 4 k-points): 11 min on 16 vCPUs (Intel Xeon).", "r²SCAN single point (13 atoms, 30 k-points): 17 s on 4 vCPUs (Intel Xeon).", "r²SCAN single point (13 atoms, 294 k-points): 32 s on 16 vCPUs (Intel Xeon).", "r²SCAN single point with band energies (13 atoms, 144 k-points, bands at 207 k-points): 34 s on 16 vCPUs (Intel Xeon).", "Together these used 4.4 vCPU-hours."]}}